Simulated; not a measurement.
{"formula": "Cs2TlNpBr6", "space_group": "Pmmn", "property": "relaxed structure and formation energy", "method": {"name": "r²SCAN+U (U = 1 eV on Np)", "program": "dft", "known_error": "On 18 oxides and halides of Np and Pu in our tests, each left out of the fit of its elements' energies, it missed measured formation enthalpies by 0.04 eV per atom on average, but, partly against estimated enthalpies, it put some halides 0.05 to 0.27 too low."}, "notes": ["A learned potential took the relaxation's first steps, and DFT finished it. No distortion of lower symmetry was looked for, except any that an order of spins or orbitals brings, so the crystal may be unstable against one.", "The values with spin–orbit coupling rest on a further run, with no atom moved and the spins started along c. All the others leave it out.", "The hull is built from a list of measured and predicted phases of these elements, in the same method. Most of those were relaxed by a learned potential and then loosely by DFT, which in a few left the potential's cell as it was.", "The energies of the metals with a U, and of O₂, F₂ and Cl₂, each have a shift that is fitted to measured formation enthalpies.", "In our tests on halides, partly against estimated enthalpies, the method favoured trivalent Np too much, by up to 0.25 eV per atom, which bears on the energy above the hull.", "A label such as Br1 counts that element's sites, in the structure's order.", "The formation energy is relative to bcc Cs, hcp Tl, Np's fitted energy and solid Br₂.", "Our list of phases has no other structure of this formula, so none was compared.", "The moments on neptunium are the spins alone, without the orbital moment, which opposes the spin and is usually as large or larger. The real moments on neptunium, and their order, may be quite different, or they may vanish.", "Neptunium has no stable isotope, so this crystal is radioactive.", "The formation energy isn't corrected for spin–orbit coupling.", "In our tests on NpO₂ and PuO₂, the gap in r²SCAN+U was 0.9 to 1.4 eV too narrow (against the measured gaps in McCleskey et al., J. Appl. Phys. 113, 013515, 2013).", "With spin–orbit coupling a gap in r²SCAN+U is usually too narrow, so it needn't be nearer the real one than the gap without.", "r²SCAN+U can choose the wrong magnetic order, or give one to a crystal that really has none."], "caution": "Some of these results are doubtful; see the notes after them.", "values": {"formation_energy_eV_per_atom": -1.811, "energy_above_hull_meV_per_atom": 33, "band_gap_eV": 2.78, "gap_is_direct": false, "least_direct_gap_eV": 2.8, "density_g_per_cm3": 4.35, "volume_Å3_per_atom": 45.26, "magnetic_order": "ferromagnetic", "kind_of_order_is_decided_in_this_method": false, "net_moment_μB_per_formula_unit": 4.0, "band_gap_with_spin_orbit_eV": 2.35, "dimensions_of_bonding": 3, "is_polar": false, "nearest_neighbours_Å": {"Np–Br": 2.88, "Tl–Br": 3.24, "Cs–Br": 3.69}, "neighbours": {"Cs": "9 Br at 3.69 to 4.28 Å", "Tl": "6 Br (2 at 3.24 and 4 at 3.26 Å) [TlBr₆ octahedron, angles 74 to 102°]", "Np": "6 Br (2 at 2.88, 2 at 2.90 and 2 at 2.91 Å) [NpBr₆ octahedron, angles 88 to 97°]", "Br1": "1 Np at 2.90 Å, 1 Tl at 3.24 Å and 3 Cs (1 at 3.69 and 2 at 4.14 Å)", "Br2": "1 Np at 2.88 Å, 1 Tl at 3.26 Å and 2 Cs at 3.87 Å", "Br3": "1 Np at 2.91 Å, 1 Tl at 3.26 Å and 4 Cs (2 at 3.89 and 2 at 4.28 Å)"}, "lowest_mixture_of_other_formulas": [{"formula": "Cs3NpBr6", "space_group": "P2_1/c", "share_of_atoms": 0.667, "formation_energy_eV_per_atom": -2.063, "structure_is_by_analogy": true}, {"formula": "Tl2NpBr5", "space_group": "Pnma", "share_of_atoms": 0.267, "formation_energy_eV_per_atom": -1.516, "structure_is_by_analogy": true}, {"formula": "TlBr", "space_group": "Cmcm", "share_of_atoms": 0.067, "formation_energy_eV_per_atom": -0.975, "structure_is_from": "the Materials Project"}], "energy_above_that_mixture_meV_per_atom": 33}, "structure": {"origin_choice": 2, "cell": {"a": 8.255, "b": 12.08, "c": 9.078}, "sites": [["Cs", "4e", 0.25, 0.0326, 0.1962], ["Tl", "2a", 0.25, 0.25, 0.7094], ["Np", "2b", 0.25, 0.75, 0.786], ["Br", "4e", 0.25, 0.5103, 0.7933], ["Br", "4f", 0.0117, 0.25, 0.4232], ["Br", "4f", 0.506, 0.25, 0.9828]], "relaxed_in": "r²SCAN+U (U = 1 eV on Np)", "before_relaxation": {"source": "a calculated one from the Alexandria database", "space_group": "Pmmn", "origin_choice": 2, "cell": {"a": 8.341, "b": 12.157, "c": 9.053}, "sites": [["Cs", "4e", 0.25, 0.0331, 0.1995], ["Tl", "2a", 0.25, 0.25, 0.7108], ["Np", "2b", 0.25, 0.75, 0.7843], ["Br", "4e", 0.25, 0.5126, 0.7898], ["Br", "4f", 0.0082, 0.25, 0.426], ["Br", "4f", 0.5094, 0.25, 0.9848]]}}, "notes_on_the_results": {"notes": ["Through its 6 Br, Tl shares corners with 6 Np. Through its 6 Br, Np shares corners with 6 Tl. That count leaves out Cs.", "The magnetic order is undecided, since the lowest states are too close to rank with confidence. The spins lie 8.3 Å or more apart and hardly couple, so they would be paramagnetic at all but the lowest temperatures.", "Occupations of the f shells' natural orbitals, out of 1 for each spin, with U = 1 eV on Np: Np, majority 1.00 × 4, 0.05, 0.03, 0.01 and minority 0.04, 0.03 × 2, 0.01 × 3, 0.00. These 5f orbitals are found without spin–orbit coupling, which would mix them, so the real states are combinations of them.", "The electrons with a U may settle in several states, and this is the lowest that a search found in this cell.", "The band gap is indirect, from the zone-boundary point k = (0.5, 0.5, 0.5) to the zone-boundary point k = (0.5, 0, 0.5). At their nearest, the two edges' k-points lie 0.26 Å⁻¹ apart. Both edges of the gap belong to the majority spin. The least direct gap within one spin lies at the zone-boundary point k = (0.5, 0.5, 0.5). Here k is in the reciprocal axes of the conventional cell."]}, "run_times": {"relaxation_and_ground_state": ["The learned potential PET-OMat, first guess at the structure, which DFT may not use (20 atoms): 14 s on 4 vCPUs (AMD EPYC).", "r²SCAN+U single point, 8 runs (20 atoms, spin-polarised): from 33 s (8 k-points, light settings) to 4.5 min (18 k-points) on 4 vCPUs (Intel Xeon), summing to 16 min.", "r²SCAN+U single point, 4 runs (40 atoms, spin-polarised, light settings): from 30 s (9 k-points) to 81 s (8 k-points) on 16 vCPUs (Intel Xeon), summing to 3.5 min.", "r²SCAN+U search for the lowest filling of the orbitals, 2 runs (20 atoms, 4 k-points, spin-polarised, light settings): 21 to 55 s each on 4 vCPUs (Intel Xeon).", "r²SCAN+U relaxation, 3 runs (20 atoms, spin-polarised): from 1.9 min (54 k-points, 2 steps) to 3.9 min (18 k-points, 8 steps) on 16 vCPUs (Intel Xeon), summing to 8.8 min.", "r²SCAN+U single point with band energies, 4 runs (20 atoms, spin-polarised): from 32 s (8 k-points, bands at 17 k-points) to 1.9 min (54 k-points, bands at 35 k-points) on 16 vCPUs (Intel Xeon), summing to 5.4 min.", "r²SCAN+U+SOC single point with band energies (20 atoms, 8 k-points, bands at 17 k-points): 6.1 min on 16 vCPUs (Intel Xeon).", "r²SCAN+U+SOC single point with band energies (20 atoms, 8 k-points, with a search for the band edges over many further k-points): 24 min on 32 vCPUs (Intel Xeon).", "Together these used 20 vCPU-hours."]}}